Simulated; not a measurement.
{"formula": "Mg3Nb2O8", "space_group": "Cmce", "property": "point defect", "of": {"defect": "F on O's site", "site": ["O", "16g", 0.2418, 0.1162, 0.4917]}, "method": {"name": "HSE06 supercell at one k-point, with the atoms held where r²SCAN left them after a search in PBEsol, and corrected for its size", "program": "VASP 6.6.1, with our DFT code for the band gap and the permittivities, and pydefect 0.10.1 for the correction"}, "notes": ["The study in r²SCAN has these doubts. A charge more negative than −1 would be unusual for this defect, and isn't counted. Its last electrons may be trapped on the host's atoms beside it. Whether a charge more negative than −1 is stable isn't known, since that turns on an energy that this method can't give. The hybrid ran only on its structures, so a level beside a charge of −2 isn't settled here either.", "Only the nearest neighbours are listed, so longer bonds may be left out.", "In such a compound of Nb, HSE06's gap may be too wide as well as too narrow, and the levels' depths err with it.", "The remaining notes are on the crystal's structure and ground state.", "In a wide-gap oxide of Ti, V, Nb, Ta, Mo or W, the gap in r²SCAN is typically 0 to 15% below the measured edge of absorption, by our tests."], "caution": "Some of these results are doubtful; see the notes after them.", "structure": {"cell": {"a": 6.124, "b": 11.861, "c": 8.574}, "sites": [["Mg", "4a", 0, 0, 0], ["Mg", "8e", 0.25, 0.1305, 0.25], ["Nb", "8f", 0, 0.1246, 0.6176], ["O", "8f", 0, 0.0012, 0.2423], ["O", "8f", 0, 0.2434, 0.2322], ["O", "16g", 0.2418, 0.1162, 0.4917]], "relaxed_in": "r²SCAN", "starting_structure": "a guess, made by putting other elements into another crystal's structure, and relaxing or resizing it with learned potentials"}, "values": {"host_band_gap_eV": 6.11, "stable_charges": [1, 0, -1], "further_charges_may_be_stable": true, "transition_levels": [{"charges": "+1/0", "above_valence_band_eV": 4.22, "below_conduction_band_eV": 1.89}, {"charges": "0/-1", "above_valence_band_eV": 4.75, "below_conduction_band_eV": 1.37}]}, "ground_state": {"method": "r²SCAN", "program": "our DFT code", "energy_above_hull_meV_per_atom": 46, "magnetic_order": "none"}, "notes_on_the_results": {"notes": ["Charges from +1 to −3 were calculated, in a supercell of 78 atoms whose images lie 10.5 Å apart. There, at one mean-value k-point, away from Γ, VASP relaxed 21 defect structures with PBEsol, and then, with r²SCAN, the best at each charge that the defect held. A relaxation stops, often at its first step in the second functional, once it is predicted to gain under 4 meV more in the first or 8 meV in the second, and that gain is counted. One that runs out of steps may have up to 50 meV left. The size correction (after Kumagai and Oba) uses a static permittivity of 8.1 to 9.1 by axis. Of three sites it is on the one that is lowest at a charge of +1, by 0.05 and 0.29 eV in PBEsol. Its other charges were started only there, and on another site its levels may differ.", "VASP then ran HSE06 on five of the defect's structures and on the perfect cell, with the atoms held. Those are the states that were stable in r²SCAN or might become so, and the hybrid hasn't tested any other charge. The valence-band top is the perfect cell's highest level, moved by r²SCAN's step from its k-point to the true top, and the gap of 6.1 eV is HSE06's by our DFT code.", "As the Fermi level rises through the gap, the defect's charge seems to go from +1 to 0, then −1, then −2. (+1/0) lies 4.22 eV above the valence-band top and 1.89 eV below the conduction-band bottom. (0/−1) lies 4.75 eV above the valence-band top and 1.37 eV below the conduction-band bottom. (−1/−2) isn't settled, and came out 5.72 eV above the valence-band top and 0.39 eV below the conduction-band bottom.", "Counting from the valence-band top, the study from r²SCAN's energies, in the same gap, has (+1/0) at 4.27 eV; (0/−1) at 4.75 eV; (−1/−2) at 5.68 eV. Not all of that study's levels are settled.", "At a charge of +1, it has 1 Nb at 1.99 Å and 2 Mg at 2.14 to 2.18 Å, where O had 1 Nb at 1.83 Å and 2 Mg at 2.09 Å. At a charge of 0, with one unpaired electron and 82% of the atoms' spin on one Nb, it has 2 Mg at 2.02 to 2.16 Å and 1 Nb at 2.12 Å, where O had 1 Nb at 1.83 Å and 2 Mg at 2.09 Å. At a charge of −1, it has 2 Mg at 1.95 Å, where O had 1 Nb at 1.83 Å and 2 Mg at 2.09 Å (of which 1 Nb is now 2.79 Å away), and lies 0.3 Å off the site. At a charge of −2, with one unpaired electron and 79% of the atoms' spin on one Nb, it has 2 Mg at 1.97 Å, where O had 1 Nb at 1.83 Å and 2 Mg at 2.09 Å (of which 1 Nb is now 2.74 Å away), and one O atom has moved 0.7 Å off its site."], "on_the_method": {"known_error": "Twenty donors' levels were 0.13 eV from measured ones on average, but the eight deeper than 0.1 eV were 0.3 off and the worst 1.2."}}, "run_times": {"this_property": ["Our DFT code, r²SCAN single point (26 atoms, 45 k-points): 11 s on 4 vCPUs (Intel Xeon).", "Our DFT code, HSE06 single point with band energies (26 atoms, 3×3×3 k-mesh, bands at 4 k-points): 2.0 min on 16 vCPUs (Intel Xeon).", "Our DFT code, r²SCAN single point with band energies (26 atoms, 90 k-points, bands at 4 k-points): 23 s on 4 vCPUs (Intel Xeon).", "Our DFT code, r²SCAN DFPT Γ-point phonons, permittivity and Born charges with their ground state (26 atoms, 45 k-points, further k-points of its own for the field's response): 55 s on 16 vCPUs (AMD EPYC).", "pydefect, finite-size charge corrections, 26 runs: 2 to 3 s each on 4 vCPUs, summing to 54 s.", "Its runs, timed or not, include those on the perfect crystal, and the semilocal search for the defect's structures."]}}